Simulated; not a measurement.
{"formula": "BaS", "space_group": "Fm-3m", "property": "the electronic and static permittivities, Born charges and optical vibrations at Γ", "method": {"name": "the dielectric response, starting from the crystal as relaxed in HSEsol", "program": "our DFT code", "run_in": "HSEsol", "as_run": ["Our DFT code calculated the response to a field and the vibrations at Γ by perturbation theory in HSEsol, for the relaxed crystal."], "by_quantity": ["birefringence: HSEsol, of the electrons alone, at long wavelengths; in size", "refractive index: HSEsol, of the electrons alone, at long wavelengths"], "in_general": "Perturbation theory gives the electronic permittivity and, except in most magnets, the Born charges. Where it can't take the ground state's functional, another stands in. Harmonic vibrations give the ions' part. Against measurements, r²SCAN's electronic permittivity was typically 5% off (HSE06's 2%), at worst 31% high or 66% low, and the top frequency 3%. Across 120 crystals, r²SCAN's static permittivity was typically 4% off below 20, and 21% above. Our DFT code gives the electrons' response and force constants. A repeat uses VASP. Our own scripts take slopes where runs give only forces or Berry phases, impose symmetry and sum rules, find the modes, and apply Gonze and Lee's formulas."}, "notes": ["Our DFT code calculated the response to a field and the vibrations at Γ by perturbation theory in HSEsol, for the relaxed crystal."], "values": {"electronic_permittivity": 4.4, "static_permittivity": 13.0, "refractive_index": 2.098, "birefringence": 0, "lowest_optical_vibration_at_Γ_in_cm⁻¹": 150, "highest_vibration_at_Γ_without_the_longitudinal_shift_in_cm⁻¹": 150, "highest_vibration_at_Γ_with_the_longitudinal_shift_in_cm⁻¹": 258}, "structure": {"cell": {"a": 6.345}, "sites": [["Ba", "4a", 0, 0, 0], ["S", "4b", 0.5, 0.5, 0.5]], "relaxed_in": "HSEsol", "starting_structure": "a measured one from the Crystallography Open Database"}, "notes_on_the_results": {"notes": ["Electronic permittivity ε∞, with the ions held: 4.40. Well below the gap and above the vibrations, the mean gives a refractive index of 2.098.", "Born charges in e, as means over directions: Ba +2.55, S −2.55.", "Static permittivity, with the ions free and the cell held: 13.0. The ions' part comes from the vibration at 150 cm⁻¹, whose kinetic energy is 81% S and 19% Ba.", "Optical vibrations at Γ, without the longitudinal shift, in cm⁻¹: 150* (×3). Those marked * are infrared-active. With the field that a long polar wave brings, the highest frequency in any direction is 258 cm⁻¹."]}, "run_times": {"this_calculation": ["Our DFT code, HSEsol DFPT Γ-point phonons with their ground state (2 atoms, 6×6×6 k-mesh): 72 s on 16 vCPUs (Intel Xeon).", "Our DFT code, HSEsol single point (2 atoms, 4×4×4 k-mesh): 3 s on 16 vCPUs (Intel Xeon).", "Our DFT code, HSEsol DFPT permittivity and Born charges with their ground state (2 atoms, 4×4×4 k-mesh, 6×6×6 k-mesh for the field's response in a reduced basis, 3×3×3 k-mesh for the exact exchange in that response): 25 s on 16 vCPUs (Intel Xeon).", "Together these used 27 vCPU-minutes."]}}